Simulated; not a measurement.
{"formula": "V2O5", "space_group": "Pmmn", "property": "point defect", "of": {"defect": "C on O's site", "site": ["O", "2a", 0.25, 0.25, 1.0064]}, "method": {"name": "HSE06 supercell at one k-point, with the atoms held where r²SCAN+rVV10 left them after a search in PBEsol, and corrected for its size", "program": "VASP 6.6.1, with our DFT code for the band gap and the permittivities, and pydefect 0.10.1 for the correction", "known_error": "Only two deep acceptors' levels were checked, which were 0.06 and 0.13 eV deeper than measured."}, "notes": ["Charges from +4 to −2 were calculated, in a supercell of 112 atoms whose images lie 11.0 Å apart. There, at one mean-value k-point, away from Γ, VASP relaxed 24 defect structures with PBEsol, and then, with r²SCAN+rVV10, the best at each charge that the defect held. A relaxation stops, often at its first step in the second functional, once it is predicted to gain under 4 meV more in the first or 8 meV in the second, and that gain is counted. One that runs out of steps may have up to 50 meV left. The size correction (after Kumagai and Oba) uses a static permittivity of 5 to 27 by axis. Of three sites it is on the one that is lowest at a charge of −2, by 0.07 and 0.87 eV in PBEsol. Its other charges were started only there, and on another site its levels may differ.", "The remaining notes are on the crystal's structure and ground state.", "A real form can lie above another if it is made at high pressure or temperature. DFT can also misrank two forms, as r²SCAN puts rutile above anatase, and hcp Co above bcc.", "In our tests on thirteen oxides of pentavalent V, the gap in r²SCAN was from 13% narrower than the measured one to 30% wider, and more often wider."], "caution": "Some of these results are doubtful; see the notes after them.", "values": {"stable_charges": null, "transition_levels": null}, "structure": {"origin_choice": 2, "cell": {"a": 3.535, "b": 11.564, "c": 4.222}, "sites": [["V", "4e", 0.25, 0.1018, 0.1118], ["O", "2a", 0.25, 0.25, 1.0064], ["O", "4e", 0.25, 0.1032, 0.4852], ["O", "4e", 0.25, 0.5687, 0.9962]], "relaxed_in": "r²SCAN+rVV10", "starting_structure": "a measured one from the Crystallography Open Database"}, "ground_state": {"method": "r²SCAN+rVV10", "program": "our DFT code", "energy_above_hull_meV_per_atom": 13, "magnetic_order": "none"}, "notes_on_the_results": {"notes": ["VASP then ran HSE06 on three of the defect's structures and on the perfect cell, with the atoms held. Those are the states that were stable in r²SCAN or might become so, and the hybrid hasn't tested any other charge. The valence-band top is the perfect cell's highest level, moved by r²SCAN's step from its k-point to the true top, and the gap of 3.3 eV is HSE06's by our DFT code.", "Its levels in HSE06 aren't settled, since not every run finished soundly.", "Counting from the valence-band top, the study from r²SCAN+rVV10's energies, in the same gap, has (+4/+3) at 1.68 eV; (+3/+2) not settled; (+2/+1) not settled; (+1/0) not settled. Not all of that study's levels are settled.", "These further numbers aren't settled. By HSE06's own states, at +4 and +3, (+4/+3) lies 1.24 eV above the valence-band top.", "The remaining notes are on the crystal's structure and ground state.", "The crystal lies 13 meV per atom above another structure of this formula, one from our own calculations in space group P4/n."]}, "run_times": {"this_property": ["Our DFT code, r²SCAN single point, 2 runs (14 atoms): 7 s (48 k-points) and 10 s (224 k-points) on 4 vCPUs.", "Our DFT code, r²SCAN single point with band energies (14 atoms, 48 k-points, bands at 97 k-points): 6 s on 16 vCPUs (AMD EPYC).", "Our DFT code, r²SCAN single point with band energies, 3 runs (14 atoms): from 6 s (48 k-points, bands at 8 k-points) to 9 s (48 k-points, bands at 31 k-points) on 4 vCPUs (Intel Xeon), summing to 23 s.", "Our DFT code, HSE06 single point with band energies (14 atoms, 64 k-points, bands at 3 k-points): 33 s on 16 vCPUs (AMD EPYC).", "Our DFT code, r²SCAN DFPT Γ-point phonons, permittivity and Born charges with their ground state (14 atoms, 100 k-points, further k-points of its own for the field's response): 23 s on 16 vCPUs (AMD EPYC).", "pydefect, finite-size charge corrections, 26 runs: 2 to 4 s each on 4 vCPUs, summing to 76 s.", "Its runs, timed or not, include those on the perfect crystal, and the semilocal search for the defect's structures."]}}